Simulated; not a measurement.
{"material": "amorphous SiO₂/largely crystalline HfO₂ with an oxide layer of Ge", "family": "dipole layers between amorphous silica and largely crystalline hafnia", "design": {"dopant": "Ge", "codopant": null, "share": 50}, "added_cations_1e14_per_cm2": {"Ge": 7.26}, "method": "Learned potentials made this structure. NEP89 quenched the two films, and PET-MAD relaxed them, and then, with every mass set to 25 u, melted the middle of the stack at 5000 K, held it at 3200 K for 4.5 ps, cooled it to 1400 K in 9 ps and then to 100 K, and relaxed it. r²SCAN at 500 eV (PAW, Γ point, dipole correction) then relaxed it for up to 12 steps, towards 0.12 eV/Å. Atoms tagged 0 stayed where the potentials put them, and those tagged 2 moved as one body. The undoped stacks' and crystalline oxides' values were calculated beforehand in the DFT code, with the same PAW files. A threshold shift is the vacuum step of a blank, which is the same stack with a layer of HfO₂, less this stack's.", "check_against_measurements": "This method missed its check: for six elements, differences between mean shifts were 0.32 V off, where 0.25 was allowed and predicting no change gives 0.44. That supports a large change's direction, and not its size. The other quantities are unchecked. No measured shift was compared for Ge.", "limits": "There is no silicon channel, gate metal or fixed charge, and the layer was put at the interface by hand. The potentials have no explicit long-range electrostatics. PET-MAD's energies favour large dipoles more than r²SCAN's do, so it probably exaggerates differences between layers. The slab's free faces can set its gap. The melt's height is fixed by an assumed volume for each oxide, which the added thickness mostly repeats.", "note": "This is one small glass. Its step scatters from glass to glass by 0.6 to 1.2 V, depending on the layer, so only the mean of many is a prediction. A state's shares are as the DFT code divides it among the atoms, and another division would give other shares.", "zero_of_the_shifts": "The blank only adds HfO₂ to HfO₂, which should shift nothing, yet its vacuum step lies 0.26 ± 0.05 V from that of the stack with no layer, for an unknown cause. So the zero of these shifts is unsure by about that much, and those from the blank were mostly more negative than the measured ones.", "threshold_shift_of_all_cells_V": {"mean": 0.011, "standard_error": 0.078, "cells": 122, "mean_from_the_stack_with_no_layer": 0.277}, "r2SCAN": {"vacuum_step_hafnia_less_silica_eV": -2.028, "slab_gap_eV": 4.242, "highest_filled_state_shares": {"O": 0.95, "Si": 0.0, "Hf": 0.04, "Ge": 0.0}, "lowest_empty_state_shares": {"O": 0.59, "Si": 0.01, "Hf": 0.17, "Ge": 0.23}, "threshold_shift_V": 0.613, "largest_force_left_eV_per_angstrom": 0.033, "dopants": {"Ge": {"effective_coordination_number": 4.19, "oxygen_bond_angstrom": 1.785, "share_of_its_oxygens_on_Si": 0.07, "share_of_its_oxygens_on_Hf": 0.75}}, "Si_O_Si_bridges": 47, "oxygens_on_one_Si": 2, "O_O_bonds": 0}, "structure_from_the_learned_potentials": {"cell_angstrom": [10.5, 10.5, 29.0], "elements": "O O O O O Si Si O Si Si Si O Si Si O O O Si O Si Si O O Si Si Si O O O O O Si O O O O O O O O Si O O O Si O O O O O O O O Si O O O Si Si O Si Si Si O Si O Si O O O O O Hf O O O Hf O Hf O O O O O O O Hf O O O Hf Hf O O O O Hf O O O O O O Hf Hf O Hf O Hf O O Hf O O Hf Hf O O Hf O Hf O Hf O Hf O Hf O O Hf O Hf O O Hf O O O O O O O Hf Hf Ge Ge O Ge O O O O O O O O O Ge Ge O Ge O O O Ge O O Ge", "tags": "101011000000111100101101001100010011001110100001010111001011010010110110211222221212112212212221212111111112222111222112211211122212121221211211111111111111111111111111", "positions_angstrom": [[9.837, 7.357, 10.569], [6.463, 9.793, 5.182], [5.959, 2.152, 15.83], [7.145, 3.904, 5.563], [5.63, 5.38, 12.225], [9.34, 0.768, 8.948], [5.062, 9.721, 6.02], [4.737, 3.018, 6.106], [2.286, 0.317, 6.1], [1.471, 7.931, 7.369], [6.609, 5.971, 8.456], [3.157, 4.156, 7.836], [2.126, 5.536, 11.765], [9.649, 5.876, 11.232], [1.225, 8.096, 8.931], [0.513, 5.402, 12.007], [5.326, 6.929, 8.081], [5.747, 4.28, 6.298], [2.564, 6.96, 12.363], [3.699, 2.698, 7.296], [0.259, 8.614, 10.104], [2.432, 2.868, 9.938], [3.79, 0.089, 5.464], [4.713, 4.045, 12.287], [8.681, 3.822, 6.131], [6.807, 9.943, 8.45], [9.897, 9.936, 9.712], [3.109, 9.571, 12.894], [4.597, 8.189, 5.911], [6.177, 4.528, 7.849], [0.676, 4.201, 8.475], [3.904, 2.167, 10.024], [8.748, 3.639, 7.751], [8.982, 10.395, 5.243], [8.307, 5.968, 12.161], [6.802, 6.02, 10.028], [1.889, 9.407, 6.812], [8.011, 6.479, 7.735], [9.772, 2.167, 9.659], [7.708, 0.73, 8.905], [2.148, 4.233, 9.104], [4.516, 2.015, 8.515], [8.951, 0.798, 15.221], [9.978, 0.842, 7.46], [9.97, 1.032, 5.844], [5.452, 10.163, 7.56], [8.366, 7.775, 5.42], [3.661, 0.715, 10.675], [2.732, 6.909, 7.117], [1.326, 8.99, 11.244], [0.962, 0.732, 5.236], [3.576, 0.351, 15.671], [6.387, 9.219, 9.815], [2.742, 8.448, 11.799], [9.45, 2.54, 5.484], [2.49, 1.681, 6.974], [6.417, 7.832, 11.965], [7.912, 9.303, 5.761], [5.572, 8.974, 11.19], [4.066, 8.431, 10.824], [9.066, 6.73, 6.475], [6.802, 6.302, 11.616], [4.341, 6.862, 6.771], [4.889, 5.607, 5.866], [3.863, 0.36, 12.265], [9.337, 5.275, 5.793], [9.74, 3.667, 9.023], [5.428, 10.301, 12.175], [0.046, 7.358, 6.805], [3.129, 4.458, 12.467], [9.295, 4.733, 10.139], [7.828, 9.237, 7.395], [9.666, 9.374, 22.278], [3.308, 9.309, 17.911], [9.309, 5.887, 20.073], [0.279, 0.624, 21.998], [6.998, 7.623, 23.369], [5.846, 2.373, 23.808], [4.407, 2.372, 22.288], [3.038, 9.365, 23.75], [6.748, 5.994, 20.218], [0.594, 5.874, 23.814], [7.316, 1.613, 18.024], [5.847, 5.877, 23.808], [2.526, 2.833, 15.268], [4.267, 2.349, 20.156], [6.999, 4.124, 23.374], [3.037, 5.868, 23.762], [6.878, 6.764, 17.904], [0.28, 4.122, 22.001], [9.664, 2.374, 22.28], [3.142, 7.795, 19.382], [3.001, 0.622, 21.803], [5.527, 4.122, 21.992], [3.038, 2.364, 23.767], [1.738, 9.576, 19.792], [9.665, 5.874, 22.277], [6.902, 2.312, 20.277], [0.595, 2.371, 23.818], [8.155, 3.527, 14.577], [1.142, 4.428, 18.743], [9.828, 0.642, 18.376], [1.875, 1.967, 19.108], [7.974, 4.198, 19.781], [4.015, 2.172, 16.34], [7.412, 7.18, 14.981], [10.317, 5.919, 18.142], [5.528, 7.62, 21.982], [4.41, 5.87, 22.287], [3.004, 7.61, 21.802], [8.286, 2.377, 23.746], [0.252, 9.238, 18.508], [7.269, 9.613, 18.777], [4.007, 5.698, 20.029], [1.747, 7.619, 23.387], [1.745, 4.119, 23.394], [8.254, 4.124, 21.789], [9.398, 7.722, 18.342], [7.933, 7.727, 19.625], [8.254, 0.628, 21.789], [6.995, 0.624, 23.371], [4.716, 1.094, 18.099], [3.24, 0.413, 19.563], [8.286, 9.374, 23.738], [2.888, 3.841, 19.497], [6.158, 4.108, 18.62], [8.273, 0.699, 19.716], [3.002, 4.111, 21.81], [0.596, 9.371, 23.815], [4.411, 9.37, 22.28], [0.772, 9.641, 16.654], [1.747, 0.62, 23.389], [9.977, 8.539, 14.299], [0.282, 7.624, 21.993], [0.047, 2.616, 18.323], [5.847, 9.374, 23.801], [8.286, 5.877, 23.741], [9.332, 9.372, 20.208], [8.257, 7.621, 21.786], [9.124, 4.19, 18.146], [4.346, 9.315, 20.207], [5.525, 0.624, 21.986], [7.314, 10.448, 16.826], [5.795, 6.94, 16.084], [5.758, 2.326, 18.918], [5.55, 5.838, 18.896], [3.786, 3.59, 17.804], [1.758, 1.88, 14.037], [9.44, 2.514, 20.119], [3.179, 1.645, 12.986], [5.823, 9.292, 16.371], [1.052, 0.3, 14.229], [5.771, 4.993, 15.643], [5.371, 3.222, 13.518], [4.435, 6.874, 17.952], [0.223, 2.726, 13.625], [4.05, 7.786, 15.447], [6.427, 3.569, 14.879], [3.996, 9.304, 16.283], [2.362, 5.467, 10.136], [10.346, 10.018, 15.215], [9.946, 6.334, 16.215], [8.696, 9.123, 16.399], [10.448, 2.704, 16.378], [9.538, 2.505, 14.913], [1.372, 7.245, 18.647], [4.849, 3.13, 10.945], [9.018, 7.592, 15.445]]}, "structure_after_r2SCAN": {"cell_angstrom": [10.5, 10.5, 29.0], "elements": "O O O O O Si Si O Si Si Si O Si Si O O O Si O Si Si O O Si Si Si O O O O O Si O O O O O O O O Si O O O Si O O O O O O O O Si O O O Si Si O Si Si Si O Si O Si O O O O O Hf O O O Hf O Hf O O O O O O O Hf O O O Hf Hf O O O O Hf O O O O O O Hf Hf O Hf O Hf O O Hf O O Hf Hf O O Hf O Hf O Hf O Hf O Hf O O Hf O Hf O O Hf O O O O O O O Hf Hf Ge Ge O Ge O O O O O O O O O Ge Ge O Ge O O O Ge O O Ge", "tags": "101011000000111100101101001100010011001110100001010111001011010010110110211222221212112212212221212111111112222111222112211211122212121221211211111111111111111111111111", "positions_angstrom": [[9.877, 7.337, 10.603], [6.463, 9.793, 5.182], [6.003, 1.979, 15.91], [7.145, 3.904, 5.563], [5.674, 5.332, 12.234], [9.348, 0.756, 8.951], [5.062, 9.721, 6.02], [4.737, 3.018, 6.106], [2.286, 0.317, 6.1], [1.471, 7.931, 7.369], [6.609, 5.971, 8.456], [3.157, 4.156, 7.836], [2.165, 5.474, 11.788], [9.684, 5.846, 11.244], [1.231, 8.086, 8.933], [0.544, 5.339, 12.014], [5.326, 6.929, 8.081], [5.747, 4.28, 6.298], [2.583, 6.914, 12.363], [3.699, 2.698, 7.296], [0.278, 8.602, 10.115], [2.435, 2.838, 9.928], [3.79, 0.089, 5.464], [4.772, 3.992, 12.328], [8.681, 3.822, 6.131], [6.807, 9.943, 8.45], [9.908, 9.921, 9.716], [3.153, 9.498, 12.904], [4.597, 8.189, 5.911], [6.177, 4.528, 7.849], [0.676, 4.201, 8.475], [3.907, 2.144, 10.035], [8.748, 3.639, 7.751], [8.982, 10.395, 5.243], [8.336, 5.934, 12.166], [6.813, 6.006, 10.027], [1.889, 9.407, 6.812], [8.011, 6.479, 7.735], [9.782, 2.158, 9.66], [7.713, 0.724, 8.914], [2.151, 4.209, 9.104], [4.516, 2.015, 8.515], [9.097, 0.495, 15.455], [9.978, 0.842, 7.46], [9.97, 1.032, 5.844], [5.452, 10.163, 7.56], [8.366, 7.775, 5.42], [3.647, 0.711, 10.725], [2.732, 6.909, 7.117], [1.36, 8.971, 11.247], [0.962, 0.732, 5.236], [3.733, 0.084, 15.906], [6.402, 9.198, 9.809], [2.767, 8.397, 11.794], [9.45, 2.54, 5.484], [2.49, 1.681, 6.974], [6.449, 7.797, 11.967], [7.912, 9.303, 5.761], [5.6, 8.934, 11.186], [4.092, 8.393, 10.82], [9.066, 6.73, 6.475], [6.833, 6.264, 11.618], [4.341, 6.862, 6.771], [4.889, 5.607, 5.866], [3.894, 0.304, 12.294], [9.337, 5.275, 5.793], [9.742, 3.657, 9.02], [5.455, 10.26, 12.168], [0.046, 7.358, 6.805], [3.186, 4.415, 12.508], [9.308, 4.722, 10.14], [7.828, 9.237, 7.395], [9.948, 9.084, 22.497], [3.526, 9.036, 18.142], [9.576, 5.593, 20.294], [0.561, 0.334, 22.217], [7.28, 7.334, 23.588], [6.128, 2.084, 24.027], [4.689, 2.082, 22.507], [3.32, 9.076, 23.969], [7.006, 5.708, 20.441], [0.876, 5.584, 24.033], [7.544, 1.32, 18.205], [6.129, 5.587, 24.027], [2.656, 2.576, 15.498], [4.529, 2.062, 20.369], [7.28, 3.835, 23.593], [3.319, 5.579, 23.981], [7.114, 6.487, 18.12], [0.562, 3.832, 22.22], [9.946, 2.084, 22.5], [3.393, 7.513, 19.612], [3.283, 0.332, 22.022], [5.809, 3.832, 22.211], [3.32, 2.075, 23.986], [2.001, 9.276, 20.036], [9.947, 5.584, 22.496], [7.159, 2.009, 20.485], [0.877, 2.082, 24.037], [8.243, 3.236, 14.762], [1.386, 4.124, 18.964], [10.084, 0.348, 18.616], [2.145, 1.67, 19.27], [8.231, 3.916, 20.004], [4.145, 1.915, 16.569], [7.598, 6.901, 15.204], [10.576, 5.626, 18.345], [5.81, 7.33, 22.202], [4.691, 5.58, 22.506], [3.286, 7.32, 22.021], [8.567, 2.088, 23.965], [0.511, 8.937, 18.739], [7.508, 9.316, 19.022], [4.277, 5.417, 20.251], [2.029, 7.33, 23.606], [2.027, 3.829, 23.613], [8.536, 3.834, 22.008], [9.653, 7.423, 18.571], [8.192, 7.432, 19.847], [8.536, 0.338, 22.008], [7.277, 0.335, 23.59], [4.954, 0.834, 18.295], [3.499, 0.121, 19.773], [8.568, 9.085, 23.958], [3.135, 3.554, 19.714], [6.41, 3.824, 18.845], [8.527, 0.413, 19.93], [3.284, 3.822, 22.029], [0.878, 9.082, 24.034], [4.693, 9.08, 22.499], [0.97, 9.353, 16.872], [2.029, 0.33, 23.608], [10.161, 8.27, 14.532], [0.564, 7.335, 22.212], [0.286, 2.322, 18.525], [6.129, 9.084, 24.02], [8.568, 5.588, 23.96], [9.592, 9.088, 20.428], [8.538, 7.332, 22.005], [9.367, 3.91, 18.374], [4.615, 9.034, 20.427], [5.807, 0.334, 22.205], [7.514, 10.111, 17.071], [5.964, 6.684, 16.3], [6.016, 2.044, 19.117], [5.806, 5.555, 19.106], [4.017, 3.361, 18.025], [1.866, 1.67, 14.243], [9.702, 2.229, 20.333], [3.241, 1.539, 13.124], [5.995, 9.014, 16.597], [1.213, 0.071, 14.463], [5.898, 4.776, 15.789], [5.486, 3.166, 13.537], [4.672, 6.599, 18.171], [0.317, 2.487, 13.858], [4.215, 7.519, 15.652], [6.498, 3.37, 14.957], [4.163, 9.035, 16.488], [2.393, 5.418, 10.16], [10.528, 9.751, 15.44], [10.146, 6.046, 16.434], [8.891, 8.805, 16.651], [10.561, 2.405, 16.592], [9.624, 2.22, 15.133], [1.629, 6.954, 18.872], [4.86, 3.073, 10.983], [9.208, 7.3, 15.667]]}, "run_times": ["melt and quench of 2 cells with the learned potential PET-MAD, 64 runs (168 atoms): 2,081 to 5,471 s each on 4 vCPUs (AMD EPYC, Intel Xeon).", "r²SCAN relaxation, 127 runs (168 atoms): 105 to 749 s each on 16 vCPUs (AMD EPYC, Intel Xeon).", "HSE06 single point, 4 runs (168 atoms): 431 to 1,491 s each on 16 vCPUs (AMD EPYC, Intel Xeon)."]}